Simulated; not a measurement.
{"formula": "Cs2Sb2OF10", "space_group": "P2/c", "property": "orbital make-up of the electronic states", "method": {"name": "r²SCAN, with Löwdin's projections of the states", "program": "our DFT code", "known_error": "In our tests on 61 crystals, our DFT code and VASP agreed within 0.05 eV on a centre and 1 point on a share nine times in ten, but another choice of orbitals often changes a share by 10 to 60% of itself, and typically moves a centre by 0.1 eV, or by 0.3 for an early metal's d and 0.7 for a metal's p."}, "notes": ["Our DFT code projects the states on free atoms' orbitals, made orthogonal by Löwdin's method, and our own script averages over energy, so counts and shares are approximate.", "A shell's centre is the mean energy of the middle 80% of its filled states, over all its element's atoms, and its marks are the means around their 10% and 90% points. Its count includes its share of the bonds, so a formally empty shell has one too.", "What a shell has below the lowest energy that is counted, as in the 2s bands of N, O and F, is left out, so its count can be short.", "Energies are from the valence-band top, and states are counted down to −12 eV, or −17 for Cs 5p and Sb 5s. A shell may have gaps between its marks, so its centre is a mean and needn't be a level. Weight in a distant band can pull a mark far out, and the centre too.", "The shares of the highest filled and the lowest empty state are means over any states that are degenerate with them. Those within 0.3 eV can differ, since a flatter band nearby can outweigh that state.", "The rest of the states lies in shells that aren't named, such as most elements' outer s, or in no orbital, as between the atoms. Most metals' empty p shells aren't projected on, so their neighbours' counts and shares take in part of that weight.", "The empty d shell of Cs isn't projected on, so the other atoms' shares take in part of that weight.", "These states are calculated without spin–orbit coupling, which would split Cs 5p and Sb 5p.", "The remaining notes are on the crystal's structure and ground state.", "The gap of a halide in r²SCAN is typically 25 to 35% too narrow, by our tests."], "structure": {"cell": {"a": 7.474, "b": 5.232, "c": 13.978, "beta": 100.27}, "sites": [["Cs", "4g", 0.2624, 0.1041, 0.0908], ["Sb", "4g", 0.2075, 0.4861, 0.8327], ["O", "2e", 0, 0.3649, 0.25], ["F", "4g", 0.082, 0.1849, 0.8595], ["F", "4g", 0.142, 0.3638, 0.4467], ["F", "4g", 0.2909, 0.3417, 0.7237], ["F", "4g", 0.3467, 0.2161, 0.3177], ["F", "4g", 0.4171, 0.3475, 0.9141]], "relaxed_in": "r²SCAN", "starting_structure": "a calculated one from the Materials Project"}, "values": {"filled_shells": {"Cs 5p": {"electrons_per_atom": 6.0, "centre_eV": -4.29, "lower_mark_eV": -4.7, "upper_mark_eV": -2.9}, "Sb 5s": {"electrons_per_atom": 0.6, "centre_eV": -7.41, "lower_mark_eV": -7.9, "upper_mark_eV": -6.6}, "Sb 5p": {"electrons_per_atom": 0.9, "centre_eV": -4.15, "lower_mark_eV": -4.8, "upper_mark_eV": -2.7}, "O 2p": {"electrons_per_atom": 5.1, "centre_eV": -1.11, "lower_mark_eV": -5.3, "upper_mark_eV": 0.0}, "F 2p": {"electrons_per_atom": 5.6, "centre_eV": -2.14, "lower_mark_eV": -4.5, "upper_mark_eV": -1.1}}, "shares_within_0.3_eV_of_the_valence_band_top_percent": {"O 2p": 75, "F 2p": 21, "Sb 5p": 1, "the rest": 2}, "shares_within_0.3_eV_of_the_conduction_band_bottom_percent": {"Sb 5s": 38, "F 2p": 27, "O 2p": 4, "the rest": 31}, "shares_of_the_highest_filled_state_percent": {"O 2p": 77, "F 2p": 20, "Sb 5p": 1, "the rest": 2}, "shares_of_the_lowest_empty_state_percent": {"Sb 5s": 33, "F 2p": 24, "O 2p": 3, "the rest": 39}}, "ground_state": {"method": "r²SCAN", "program": "our DFT code", "energy_above_hull_meV_per_atom": 0, "magnetic_order": "none"}, "notes_on_the_results": {"notes": ["The highest energy at which Cs 5p holds most of the states is −4.18 eV, with no empty range between that and the next filled states."]}, "run_times": {"this_property": ["Our DFT code, r²SCAN single point with density of states (30 atoms, 60 k-points, 352-point k-mesh for the density of states): 79 s on 16 vCPUs (AMD EPYC)."]}}